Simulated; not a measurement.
{"formula": "Ge3N4", "space_group": "Fd-3m", "property": "point defect", "of": {"defect": "C on N's site"}, "method": {"name": "r²SCAN supercell at one k-point, searched from several starting structures in PBEsol, corrected for its size, and set against HSE06's band edges", "program": "VASP 6.6.1, with our DFT code for the band edges and the permittivity, and pydefect 0.10.1 for the correction", "known_error": "Twenty-four acceptors' levels were 0.26 eV from measured ones on average, and mostly too deep; formation energies were 0.5 eV off for Schottky and Frenkel pairs, nearly all in halides, and a like calculation of neutral oxygen vacancies was 0.8 eV off."}, "notes": ["Charges from +3 to −1 were calculated, in a supercell of 84 atoms whose images lie 10.1 Å apart. There, at one mean-value k-point, away from Γ, VASP relaxed twelve defect structures with PBEsol, and then, with r²SCAN, the best at each charge that the defect held. A relaxation stops, often at its first step in the second functional, once it is predicted to gain under 4 meV more in the first or 8 meV in the second, and that gain is counted. One that runs out of steps may have up to 50 meV left. The size correction (after Kumagai and Oba) uses a static permittivity of 14.8.", "Each charge's spin was chosen in PBEsol, at a k-point that splits degenerate levels, so a higher one may be the true one. Only the nearest neighbours are listed, so longer bonds may be left out. HSE06 often makes so wide a gap too narrow, by a few tenths of an eV or, in the widest, by over 2 eV, so levels may lie further from one edge or both than is given, and one just inside the true gap may be missed. The edges' error also passes into the formation energies of charged states, and of those with a shallow or localised carrier.", "The remaining notes are on the crystal's structure and ground state.", "The gap in r²SCAN is typically 20 to 30% too narrow, by our tests."], "caution": "Some of these results are doubtful; see the notes after them.", "structure": {"origin_choice": 2, "cell": {"a": 8.215}, "sites": [["Ge", "8a", 0.125, 0.125, 0.125], ["Ge", "16d", 0.5, 0.5, 0.5], ["N", "32e", 0.2581, 0.2581, 0.2581]], "relaxed_in": "r²SCAN", "starting_structure": "a calculated one from the Materials Project"}, "values": {"host_band_gap_eV": 3.44, "stable_charges": null, "transition_levels": [{"charges": "+1/0", "above_valence_band_eV": null, "below_conduction_band_eV": null}, {"charges": "0/-1", "above_valence_band_eV": 1.31, "below_conduction_band_eV": 2.13}], "formation_energy_with_fermi_level_at_valence_band_top_eV": {"+1": null, "0": 3.38, "-1": 4.68}, "formation_energy_with_fermi_level_in_mid_gap_eV": 2.96, "growth_for_these_energies": {"chemical_potentials_from_elements_at_0_K_eV": {"C": 0.0, "N": -0.1}, "in_equilibrium_with": ["elemental C", "elemental Ge"]}, "unpaired_electrons": {"+1": 2, "0": 1, "-1": 0}, "capture_of_a_carrier": {"charge_before": 0, "captures": "electron", "zero_phonon_line_eV": 2.13, "relaxation_energy_eV": 0.6, "mean_phonon_energy_meV": 69, "huang_rhys_factor": null, "classical_barrier_to_nonradiative_capture_eV": null, "emission_peak_if_radiative_eV": 1.54, "emission_width_at_300_K_eV": 0.51}}, "ground_state": {"method": "r²SCAN", "program": "our DFT code", "energy_above_hull_meV_per_atom": 108, "magnetic_order": "none"}, "notes_on_the_results": {"notes": ["Aligned by the mean electrostatic potential, HSE06's valence-band top lies 0.55 eV below r²SCAN's, and its conduction-band bottom 0.21 eV above r²SCAN's, whose gap is 2.68 eV with the supercell's settings. Unless it is said below, a deep level stays put while those edges move, so its depth changes by that edge's shift.", "At a charge of −1, it has 4 Ge at 1.89 to 1.95 Å, where N had 4 Ge at 1.89 to 1.99 Å. At a charge of 0, with one unpaired electron and 38% of the atoms' spin on one C, it has 4 Ge at 1.92 to 2.04 Å, where N had 4 Ge at 1.89 to 1.99 Å. At a charge of +1, with two unpaired electrons and 40% of the atoms' spin on one C, it has 4 Ge at 1.93 to 2.09 Å, where N had 4 Ge at 1.89 to 1.99 Å.", "By these energies the crystal can't form from N₂ at 1000 K and 1 bar (−1.03 eV for N), so the growth that needs the least of that gas is taken, whether or not it is the best.", "At a charge of 0 the defect can capture an electron from the conduction-band bottom, which frees 2.13 eV. The atoms then move, by 1.3 amu^½ Å in mass-weighted distance, and give 0.60 eV to phonons, so the emission peaks at 1.54 eV. Of that relaxation, 0.19 eV is the correction for the cell's size, mostly for the ions' polarisation beyond it. The motion and its forces are only those within the cell. By the forces that set off that motion, the phonons' mean energy is 69 meV. That makes the band 0.48 eV wide at half its height in the cold, and 0.51 eV at 300 K. The classical barrier to capture and the Huang–Rhys factor are too sensitive to the small forces that were left on the initial structure to be given. Any error in HSE06's gap passes into these energies. Stiff modes rule the phonons' mean energy, so a Huang–Rhys factor made from it would be a lower bound. In our tests in GaN, this method's emission peaks were 0.15 to 0.9 eV too low.", "This method gives each carrier all of its band edge's move from r²SCAN to HSE06, or none of it, though a carrier may really take a part. Carriers that several atoms near the defect share are given none, which may leave the calculated state too low at a charge of +2, +1 and 0. Carriers in a wide orbital are given all of it, which raises the calculated state by 2.2 eV at a charge of +3 and 0.6 eV at +2, and may be too much. So the energy at a charge of +3, +2 or +1 turns on that, and isn't settled. That leaves the list of stable charges and the level (+1/0) unsettled.", "These numbers aren't settled, and are only for information. The charges that came out stable are +1, 0 and −1. With the Fermi level at the valence-band top, the formation energy came out at 4.33 eV at a charge of +3, 2.75 eV at +2 and 2.44 eV at +1. Counted from the valence-band top, the runs put the level (+1/0) at 0.93 eV.", "The remaining notes are on the crystal's structure and ground state.", "The crystal lies 108 meV per atom above another structure of this formula, one from the Materials Project in space group P31c."]}, "run_times": {"this_property": ["Our DFT code, r²SCAN single point (14 atoms, 4×4×4 k-mesh): 5 s on 4 vCPUs (AMD EPYC).", "Our DFT code, HSE06 single point with band energies (14 atoms, 4×4×4 k-mesh, bands at 1 k-point): 16 s on 16 vCPUs (AMD EPYC).", "Our DFT code, r²SCAN single point with band energies (14 atoms, 5×5×5 k-mesh, bands at 4 k-points): 6 s on 4 vCPUs (AMD EPYC).", "Our DFT code, r²SCAN DFPT Γ-point phonons, permittivity and Born charges with their ground state (14 atoms, 5×5×5 k-mesh, further k-points of its own for the field's response): 42 s on 4 vCPUs (AMD EPYC 9R45).", "pydefect, finite-size charge corrections, 24 runs: 1 to 4 s each on 4 vCPUs, summing to 52 s.", "Its runs, timed or not, include those on the perfect crystal, and any on an element, but not those behind its hull of competing phases."]}}